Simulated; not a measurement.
{"formula": "NaLiBa2Br6", "space_group": "P2_1/c", "property": "relaxed structure and formation energy", "method": {"name": "r²SCAN+rVV10", "program": "dft"}, "notes": ["A learned potential took the relaxation's first steps, and DFT finished it. No distortion of lower symmetry was looked for, except any that an order of spins or orbitals brings, so the crystal may be unstable against one.", "The hull is built from a list of measured and predicted phases of these elements, in the same method. Most of those were relaxed by a learned potential and then loosely by DFT, which in a few left the potential's cell as it was.", "A label such as Br1 counts that element's sites, in the structure's order.", "The formation energy is relative to bcc Na, bcc Li, bcc Ba and solid Br₂.", "Our list of phases has no other structure of this formula, so none was compared.", "The gap of a halide in r²SCAN+rVV10 is typically 25 to 35% too narrow, by our tests."], "values": {"formation_energy_eV_per_atom": -2.226, "energy_above_hull_meV_per_atom": 15, "cohesive_energy_eV_per_atom": 3.84, "band_gap_eV": 5.38, "gap_is_direct": true, "least_direct_gap_eV": 5.38, "density_g_per_cm3": 4.34, "volume_Å3_per_atom": 29.98, "magnetic_order": "none", "dimensions_of_bonding": 3, "is_polar": false, "nearest_neighbours_Å": {"Li–Br": 2.61, "Na–Br": 2.81, "Ba–Br": 3.22}, "neighbours": {"Na": "6 Br (2 at 2.81, 2 at 2.88 and 2 at 2.95 Å) [NaBr₆ octahedron, angles 85 to 95°]", "Li": "6 Br (2 at 2.61, 2 at 2.77 and 2 at 2.85 Å) [LiBr₆ octahedron, angles 85 to 95°]", "Ba": "8 Br at 3.22 to 3.54 Å [1 more Br at 4.15 Å]", "Br1": "1 Li at 2.61 Å, 1 Na at 2.81 Å and 2 Ba at 3.22 and 3.24 Å", "Br2": "1 Li at 2.77 Å, 1 Na at 2.95 Å and 3 Ba (1 at 3.25, 1 at 3.37 and 1 at 3.53 Å)", "Br3": "1 Li at 2.85 Å, 1 Na at 2.88 Å and 3 Ba (1 at 3.26, 1 at 3.37 and 1 at 3.54 Å)"}, "lowest_mixture_of_other_formulas": [{"formula": "BaBr2", "space_group": "Pnma", "share_of_atoms": 0.6, "formation_energy_eV_per_atom": -2.556, "structure_is_from": "the Materials Project"}, {"formula": "LiBr", "space_group": "Fm-3m", "share_of_atoms": 0.2, "formation_energy_eV_per_atom": -1.736, "structure_is_from": "the Materials Project"}, {"formula": "NaBr", "space_group": "Fm-3m", "share_of_atoms": 0.2, "formation_energy_eV_per_atom": -1.8, "structure_is_from": "the Materials Project"}], "energy_above_that_mixture_meV_per_atom": 15}, "structure": {"cell": {"a": 7.077, "b": 8.166, "c": 12.566, "beta": 124.34}, "sites": [["Na", "2a", 0, 0, 0], ["Li", "2d", 0.5, 0, 0.5], ["Ba", "4e", 0.2898, 0.1049, 0.7503], ["Br", "4e", 0.1536, 0.0223, 0.2599], ["Br", "4e", 0.2276, 0.6791, 0.0515], ["Br", "4e", 0.3893, 0.1888, 0.0542]], "relaxed_in": "r²SCAN+rVV10", "before_relaxation": {"source": "a calculated one from the Alexandria database", "space_group": "P2_1/c", "cell": {"a": 7.302, "b": 8.292, "c": 12.834, "beta": 124.67}, "sites": [["Na", "2a", 0, 0, 0], ["Li", "2d", 0.5, 0, 0.5], ["Ba", "4e", 0.2849, 0.1025, 0.75], ["Br", "4e", 0.1484, 0.0281, 0.2609], ["Br", "4e", 0.2386, 0.6776, 0.0541], ["Br", "4e", 0.3874, 0.188, 0.0581]]}}, "notes_on_the_results": {"notes": ["Through its 6 Br, Na shares faces with 2 Ba, edges with 4 Ba, and corners with 6 Li and 2 Ba. Through its 6 Br, Li shares faces with 2 Ba, edges with 4 Ba, and corners with 6 Na and 2 Ba. Through its 8 Br, Ba shares faces with 1 Na and 1 Li, edges with 2 Na, 2 Li and 4 Ba, and corners with 1 Na, 1 Li and 6 Ba.", "No moments survive from a start with parallel spins.", "The band gap is direct, at Γ."], "on_the_method": {"known_error": "On compounds with a large volume per atom in our tests, it missed measured formation enthalpies by 0.06 eV per atom and volumes by 1.7% on average. Its competing phases and elements may have used any of our builds. Put on one zero, their energies agreed within 0.13 meV per atom in nine of ten, but about one magnetic run in fifty ended in another state."}}, "run_times": {"relaxation_and_ground_state": ["The learned potential PET-MAD, first guess at the structure, which DFT may not use (20 atoms): 9 s on 4 vCPUs (Intel Xeon).", "r²SCAN+rVV10 single point, 2 runs (20 atoms): 10 s (72 k-points) and 17 s (24 k-points, spin-polarised) on 16 vCPUs (Intel Xeon).", "r²SCAN+rVV10 relaxation (20 atoms, 24 k-points, 4 steps): 10 s on 16 vCPUs (Intel Xeon).", "r²SCAN+rVV10 single point with band energies, 2 runs (20 atoms, 24 k-points): 9 s (bands at 5 k-points) and 18 s (bands at 53 k-points) on 16 vCPUs (Intel Xeon).", "Together these used 18 vCPU-minutes."]}}